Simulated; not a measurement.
{"formula": "Ba3Cr2MoO9", "space_group": "P6_3/mmc", "property": "lattice thermal conductivity", "of": {"temperature_K": 300}, "method": {"name": "the phonons' Boltzmann equation with three-phonon, four-phonon and isotope scattering but none by spins, and wave-like tunnelling between branches, on forces from r²SCAN+U", "program": "The DFT code, phono3py 4.13 and FourPhonon 1.3, with our own scripts for the force constants", "known_error": "In our test of r²SCAN near 300 K on 44 crystals that are bonded in three dimensions, it lay typically 13% above single crystals' measured values and 50% above polycrystals', and one in ten was off by a factor of 2. None of those was a metal or a magnet, or held hydrogen."}, "notes": ["The crystal is taken as perfectly ordered, and any mixing of its elements on one kind of site, as in a solid solution, would usually lower the conductivity, and greatly if their masses differ widely.", "The conductivity is a mean over directions, for the perfect lattice as it is at 0 K, whether or not that survives to this temperature.", "The force constants were fitted to the forces in 22 randomly displaced supercells, with Born charges found by perturbation theory with PBEsol+U, on the crystal as relaxed in that, with a U of 2.8 eV on Cr and 4.38 eV on Mo.", "The strongest bonds set the cubic forces' share, which says little of a loosely held atom.", "The carriers' medians are weighted by the heat that each mode carries, and that of the free path needn't be the product of the other two. These medians follow whichever modes still carry the heat, so more scattering can raise them.", "Branches are counted from the lowest at each wavevector.", "The phonons' mesh has 147 wavevectors, and a listed mode's share of the heat is that of all its equivalent wavevectors together. The modes nearest Γ also stand for the longer waves that the mesh misses, so their shares, and those of the lowest frequencies, depend on the mesh.", "Tunnelling between branches is in the conductivity, and is left out of the shares of the heat and of the medians.", "The grains' walls are taken to scatter every phonon. The values by axis within one grain have the bulk crystal's tunnelling.", "An element's sites are numbered in the order in which the structure lists them.", "The heat capacity and the diffusivity too are the vibrations' alone.", "Wavevectors q are in the reciprocal axes of the conventional cell.", "The remaining notes are on the crystal's structure and ground state.", "In our tests on oxides, the gap in r²SCAN with a U missed measured ones by 0.5 eV on average, and was about as often too wide as too narrow.", "r²SCAN+U can choose the wrong magnetic order, or give one to a crystal that really has none."], "values": {"conductivity_W_per_m_K": 6.4, "conductivity_by_axis_W_per_m_K": {"a": 6.1, "b": 6.1, "c": 7.1}, "isotopically_pure_conductivity_W_per_m_K": 6.6, "conductivity_in_100_nm_grains_W_per_m_K": 4.0, "conductivity_by_axis_within_one_100_nm_grain_W_per_m_K": {"a": 3.8, "b": 3.8, "c": 4.3}, "frequency_below_which_heat_is_carried_in_100_nm_grains_cm-1": {"50%": 73, "90%": 276}, "percent_of_heat_by_the_lowest_three_branches_in_100_nm_grains": 44, "lattice_thermal_diffusivity_mm2_per_s": 2.6, "isochoric_heat_capacity_MJ_per_m3_K": 2.5, "heat_carriers": {"median_free_path_nm": 65, "median_speed_km_per_s": 3.2, "median_lifetime_ps": 16, "percent_of_heat_capacity_that_carries_half_the_heat": 0.57}, "frequency_below_which_heat_is_carried_cm-1": {"50%": 60, "90%": 225}, "percent_of_heat_by_frequency_cm-1": {"0 to 50": 28, "50 to 100": 47, "100 to 150": 7, "150 to 200": 6, "200 to 250": 5, "250 to 300": 2, "300 to 350": 1, "over 350": 4}, "percent_of_heat_by_branch": {"1": 18, "2": 21, "3": 22, "4": 3, "5": 9, "6": 1, "7 to 90": 27}, "modes_that_carry_the_most_heat": [{"branch": 3, "at": "q = (1/7, 0, 0)", "equivalent_wavevectors": 6, "frequency_cm-1": 59, "speed_km_per_s": 5.7, "lifetime_ps": 27, "percent_of_heat": 11.5}, {"branch": 5, "at": "q = (1/7, 0, 1/3)", "equivalent_wavevectors": 12, "frequency_cm-1": 73, "speed_km_per_s": 4.8, "lifetime_ps": 16, "percent_of_heat": 8.1}, {"branch": 2, "at": "q = (1/7, 0, 1/3)", "equivalent_wavevectors": 12, "frequency_cm-1": 46, "speed_km_per_s": 3.2, "lifetime_ps": 30, "percent_of_heat": 7.0}, {"branch": 3, "at": "q = (0, 0, 1/3)", "equivalent_wavevectors": 2, "frequency_cm-1": 51, "speed_km_per_s": 5.8, "lifetime_ps": 50, "percent_of_heat": 7.0}, {"branch": 2, "at": "q = (1/7, 0, 0)", "equivalent_wavevectors": 6, "frequency_cm-1": 34, "speed_km_per_s": 3.4, "lifetime_ps": 41, "percent_of_heat": 6.3}, {"branch": 1, "at": "q = (1/7, 0, 1/3)", "equivalent_wavevectors": 12, "frequency_cm-1": 43, "speed_km_per_s": 3.2, "lifetime_ps": 25, "percent_of_heat": 5.8}, {"branch": 1, "at": "q = (1/7, 0, 0)", "equivalent_wavevectors": 6, "frequency_cm-1": 33, "speed_km_per_s": 3.2, "lifetime_ps": 32, "percent_of_heat": 4.6}, {"branch": 2, "at": "q = (0, 0, 1/3)", "equivalent_wavevectors": 2, "frequency_cm-1": 28, "speed_km_per_s": 3.4, "lifetime_ps": 44, "percent_of_heat": 2.1}], "heat_capacity_weighted_anharmonic_linewidth_percent_of_frequency": 1.2, "cubic_forces_at_classical_thermal_displacements_percent_of_harmonic": 15, "four_phonon_percent_of_heat_carrying_phonons_scattering": 4, "tunnelling_percent_of_conductivity": 6}, "structure": {"cell": {"a": 5.702, "c": 13.992}, "sites": [["Ba", "2b", 0, 0, 0.25], ["Ba", "4f", "1/3", "2/3", 0.1007], ["Cr", "4f", "1/3", "2/3", 0.6597], ["Mo", "2a", 0, 0, 0], ["O", "6h", 0.5162, 0.0324, 0.25], ["O", "12k", 0.1608, 0.3216, 0.5783]], "relaxed_in": "r²SCAN+U (U = 1 eV on Cr and 2.7 eV on Mo)", "starting_structure": "a calculated one from the Materials Project"}, "ground_state": {"method": "r²SCAN+U", "program": "dft", "energy_above_hull_meV_per_atom": 0, "magnetic_order": "antiferromagnetic"}, "notes_on_the_results": {"notes": ["The forces are those of the antiferromagnetic state that was calculated, at 0 K. Its spins then have less symmetry than the crystal, so the fit averages the force constants over their domains, and misses the harmonic forces by 0.9%. Heat that the spins carry is left out, and so is their scattering of phonons. That scattering would lower the lattice's part, above all where the spins are disordered. In our test at 300 K, MnF₂, MnO and MnTe, and NiO and Fe₂O₃ with a U, came out at 0.7 to 1.4 times their measured conductivities, but Cr₂O₃ at 3.4 times.", "The conductivity would be 4% higher without four-phonon scattering, and unchanged in the relaxation-time approximation.", "Our own correction for the longest sound waves, which phono3py's mesh samples poorly, gives 20% of the conductivity.", "Tunnelling isn't calculated again for the mean values without four-phonon scattering, with one isotope of each element and in grains, but is held at 0.37 W/(m K).", "By the fitted force constants, the lowest optical mode at Γ is 73 cm⁻¹, moving the atoms mostly perpendicular to c, with 59% of its kinetic energy on Ba (59% on Ba2), 19% on Mo and 16% on O (15% on O2); and the lowest mode of the waves that double the cell, at A, is 41 cm⁻¹, moving the atoms mostly perpendicular to c, with 59% of its kinetic energy on Ba (40% on Ba2 and 19% on Ba1), 17% on O (12% on O2), 12% on Mo and 12% on Cr.", "A separate calculation of its harmonic spectrum, by frozen waves, found no imaginary mode at its own wavevectors."]}, "run_times": {"this_property": ["Drawing of randomly displaced supercells: 5 s on 4 vCPUs (Intel Xeon).", "r²SCAN+U single point, 26 runs (spin-polarised): from 90 s (180 atoms, 3 k-points) to 11 min (300 atoms, 2×2×2 k-mesh) on 16 vCPUs (AMD EPYC), summing to 1.8 h.", "PBEsol+U single point (60 atoms, 12 k-points, spin-polarised): 41 s on 4 vCPUs (AMD EPYC).", "PBEsol+U single point (60 atoms, 60 k-points, spin-polarised): 41 s on 16 vCPUs (AMD EPYC).", "PBEsol+U relaxation (60 atoms, 12 k-points, spin-polarised, 7 steps): 27 s on 16 vCPUs (AMD EPYC).", "PBEsol+U single point with band energies, 3 runs (60 atoms, 60 k-points, spin-polarised): from 42 s (bands at 7 k-points) to 72 s (bands at 37 k-points) on 16 vCPUs (AMD EPYC), summing to 2.9 min.", "PBEsol+U DFPT permittivity and Born charges with their ground state (60 atoms, 24 k-points, 64-point k-mesh for the field's response in a reduced basis, spin-polarised): 18 min on 32 vCPUs (AMD EPYC).", "phono3py and FourPhonon, phonon Boltzmann transport with three-phonon scattering and randomly sampled four-phonon processes, after a fit of force constants to given forces (30 atoms, 147 three-phonon q-points): 2.5 min on 16 vCPUs (Intel Xeon).", "Together these used 40 vCPU-hours."]}}